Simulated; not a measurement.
{"series": "A radical breaks one of a surface atom's bonds (the etchant: X; the surface: Si(100)-(2×1), with one X on each dimer atom; the site: 1; the bond: to *Si (a back bond); the atom's end groups: X₃; the atom's bonds to the solid: 1; the atom that the radical attacks: the reacting one; the earlier steps: 2 × X₂; the reacting element: Ge)", "what_changes": "the halogen X", "about": "These values are gathered from the members' own records, and the series may have further members that aren't given here. A pair of members is compared in the methods that have both. The methods disagree on it if two put it in opposite orders, each by more than any stated margin, and it's otherwise too close to tell if one is within that margin. Signs are counted likewise. A percentage is null where the mean size is within the margin. Agreement between methods doesn't show that they're right.", "quantities": [{"quantity": "the largest rise on the whole way from the reactants to the products, any desorption included, in eV", "methods_and_checks": ["Plane-wave PAW DFT on slabs in the DFT code, with no zero-point terms. A learned potential proposed the structures, r²SCAN+rVV10 converged them, and any other method is a single point on those. For five abstractions of H from silanes and germane by H or Br atoms in the gas, whose measured activation energies are 0.03 to 0.22 eV, r²SCAN+rVV10 and HSE06-D3(BJ) gave no barrier, and CCSD(T) on r²SCAN+rVV10's paths was 67% too low, so all missed our mark. The highest step of one atom's removal didn't predict the measured activation energies of eight whole etches of Si and SiO₂, and missed our mark. Three of those, all by halogens or their atoms, had a stage for which no path to a stable product was found, and the other five were off by 0.8 eV on average (about 80%). RPBE has no dispersion term, so can put a state that dispersion binds, as it does a large adsorbed molecule, far too high. The methods' agreement is therefore also counted without it. A value “on a cluster” is a hybrid's on the slab, corrected to the named method on a cluster that is cut from it, and so isn't independent of that hybrid's."], "members": [{"member": "F", "note": "No saddle was found. Its own record lists a doubt. A search for the etchant's first reaction there has a record of its own. Earlier steps left its group in a pit, and the value includes the relief of any strain there. Its path was found by leading the etchant in along one line, and a free one may react elsewhere first.", "r²SCAN+rVV10": 0.6, "CCSD(T) on a cluster": 0.44, "HSE06-D3(BJ)": 0.48, "rev-vdW-DF2": 0.42, "RPBE": 0.0, "ωB97M-V on a cluster": 0.45}, {"member": "Cl", "note": "Its own record lists a doubt. Earlier steps left its group in a pit, and the value includes the relief of any strain there. Its layer is crowded, and the value includes that strain or its relief.", "r²SCAN+rVV10": 0.48, "CCSD(T) on a cluster": 0.59, "HSE06-D3(BJ)": 0.6, "rev-vdW-DF2": 0.36, "RPBE": 0.53, "ωB97M-V on a cluster": 0.6}], "agreement": {"margin": 0.03, "all methods but CCSD(T) on a cluster and RPBE and ωB97M-V on a cluster": {"on_each_member's_sign": {"agree": 2, "disagree": 0}, "on_each_pair's_order": {"agree": 0, "disagree": 1}}, "all methods": {"on_each_member's_sign": {"agree": 1, "disagree": 0, "too_close_to_tell": 1}, "on_each_pair's_order": {"agree": 0, "disagree": 1}}, "HSE06-D3(BJ) against r²SCAN+rVV10": {"on_each_member's_sign": {"agree": 2, "disagree": 0}, "on_each_pair's_order": {"agree": 0, "disagree": 1}, "mean_difference": 0.0, "mean_absolute_difference_as_percent_of_the_mean_size": 22.2, "mean_absolute_difference_in_changes_between_members_as_percent_of_their_mean_size": 200.0}, "rev-vdW-DF2 against r²SCAN+rVV10": {"on_each_member's_sign": {"agree": 2, "disagree": 0}, "on_each_pair's_order": {"agree": 1, "disagree": 0}, "mean_difference": -0.15, "mean_absolute_difference_as_percent_of_the_mean_size": 27.8, "mean_absolute_difference_in_changes_between_members_as_percent_of_their_mean_size": 50.0}, "CCSD(T) on a cluster against r²SCAN+rVV10": {"on_each_member's_sign": {"agree": 2, "disagree": 0}, "on_each_pair's_order": {"agree": 0, "disagree": 1}, "mean_difference": -0.025, "mean_absolute_difference_as_percent_of_the_mean_size": 25.0, "mean_absolute_difference_in_changes_between_members_as_percent_of_their_mean_size": 225.0}, "RPBE against r²SCAN+rVV10": {"on_each_member's_sign": {"agree": 1, "disagree": 0, "too_close_to_tell": 1}, "on_each_pair's_order": {"agree": 0, "disagree": 1}, "mean_difference": -0.275, "mean_absolute_difference_as_percent_of_the_mean_size": 60.2, "mean_absolute_difference_in_changes_between_members_as_percent_of_their_mean_size": 541.7}, "ωB97M-V on a cluster against r²SCAN+rVV10": {"on_each_member's_sign": {"agree": 2, "disagree": 0}, "on_each_pair's_order": {"agree": 0, "disagree": 1}, "mean_difference": -0.015, "mean_absolute_difference_as_percent_of_the_mean_size": 25.0, "mean_absolute_difference_in_changes_between_members_as_percent_of_their_mean_size": 225.0}}}, {"quantity": "the reaction energy, in eV", "methods_and_checks": ["Plane-wave PAW DFT on slabs in the DFT code, with no zero-point terms. A learned potential proposed the structures, r²SCAN+rVV10 converged them, and any other method is a single point on those. For five abstractions of H from silanes and germane by H or Br atoms in the gas, whose measured activation energies are 0.03 to 0.22 eV, r²SCAN+rVV10 and HSE06-D3(BJ) gave no barrier, and CCSD(T) on r²SCAN+rVV10's paths was 67% too low, so all missed our mark. The highest step of one atom's removal didn't predict the measured activation energies of eight whole etches of Si and SiO₂, and missed our mark. Three of those, all by halogens or their atoms, had a stage for which no path to a stable product was found, and the other five were off by 0.8 eV on average (about 80%). RPBE has no dispersion term, so can put a state that dispersion binds, as it does a large adsorbed molecule, far too high. The methods' agreement is therefore also counted without it. A value “on a cluster” is a hybrid's on the slab, corrected to the named method on a cluster that is cut from it, and so isn't independent of that hybrid's."], "members": [{"member": "F", "note": "Its own record lists a doubt. A search for the etchant's first reaction there has a record of its own. Earlier steps left its group in a pit, and the value includes the relief of any strain there.", "r²SCAN+rVV10": -2.71, "CCSD(T) on a cluster": -2.9, "HSE06-D3(BJ)": -2.72, "rev-vdW-DF2": -2.98, "RPBE": -3.72, "ωB97M-V on a cluster": -2.75}, {"member": "Cl", "note": "Its own record lists a doubt. Earlier steps left its group in a pit, and the value includes the relief of any strain there. Its layer is crowded, and the value includes that strain or its relief.", "r²SCAN+rVV10": -3.72, "HSE06-D3(BJ)": -3.53, "rev-vdW-DF2": -3.55, "RPBE": -5.31}], "agreement": {"margin": 0.03, "all methods but CCSD(T) on a cluster and RPBE and ωB97M-V on a cluster": {"on_each_member's_sign": {"agree": 2, "disagree": 0}, "on_each_pair's_order": {"agree": 1, "disagree": 0}}, "all methods": {"on_each_member's_sign": {"agree": 2, "disagree": 0}, "on_each_pair's_order": {"agree": 1, "disagree": 0}}, "HSE06-D3(BJ) against r²SCAN+rVV10": {"on_each_member's_sign": {"agree": 2, "disagree": 0}, "on_each_pair's_order": {"agree": 1, "disagree": 0}, "mean_difference": 0.09, "mean_absolute_difference_as_percent_of_the_mean_size": 3.1, "mean_absolute_difference_in_changes_between_members_as_percent_of_their_mean_size": 19.8}, "rev-vdW-DF2 against r²SCAN+rVV10": {"on_each_member's_sign": {"agree": 2, "disagree": 0}, "on_each_pair's_order": {"agree": 1, "disagree": 0}, "mean_difference": -0.05, "mean_absolute_difference_as_percent_of_the_mean_size": 6.8, "mean_absolute_difference_in_changes_between_members_as_percent_of_their_mean_size": 43.6}, "RPBE against r²SCAN+rVV10": {"on_each_member's_sign": {"agree": 2, "disagree": 0}, "on_each_pair's_order": {"agree": 1, "disagree": 0}, "mean_difference": -1.3, "mean_absolute_difference_as_percent_of_the_mean_size": 40.4, "mean_absolute_difference_in_changes_between_members_as_percent_of_their_mean_size": 57.4}}}]}